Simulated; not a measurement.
{"formula": "Ni7InAs2", "space_group": "I4/mmm", "property": "orbital make-up of the electronic states", "method": {"name": "r²SCAN, with Löwdin's projections of the states", "program": "our DFT code", "known_error": "In our tests on 61 crystals, our DFT code and VASP agreed within 0.05 eV on a centre and 1 point on a share nine times in ten, but another choice of orbitals often changes a share by 10 to 60% of itself, and typically moves a centre by 0.1 eV, or by 0.3 for an early metal's d and 0.7 for a metal's p."}, "notes": ["Our DFT code projects the states on free atoms' orbitals, made orthogonal by Löwdin's method, and our own script averages over energy, so counts and shares are approximate.", "A shell's centre is the mean energy of the middle 80% of its filled states, over all its element's atoms, and its marks are the means around their 10% and 90% points. Its count includes its share of the bonds, so a formally empty shell has one too.", "Energies are from the Fermi level, and states are counted down to −12 eV, or −17 for In 5s, In 5p, As 4s and As 4p. A shell may have gaps between its marks, so its centre is a mean and needn't be a level. Weight in a distant band can pull a mark far out, and the centre too.", "Densities of states are of both spins, and are converged to about 5%, except beside narrow peaks and in dips. Those at the Fermi level are averaged over about 0.1 eV, so beside a steep edge they take in its tail.", "The rest of the states lies in shells that aren't named, such as most elements' outer s, or in no orbital, as between the atoms. Most metals' empty p shells aren't projected on, so their neighbours' counts and shares take in part of that weight.", "These states are calculated without spin–orbit coupling, which would split In 5p."], "values": {"filled_shells": {"Ni 3d": {"electrons_per_atom": 8.9, "centre_eV": -1.98, "lower_mark_eV": -3.7, "upper_mark_eV": -0.8}, "In 5s": {"electrons_per_atom": 1.3, "centre_eV": -6.92, "lower_mark_eV": -8.9, "upper_mark_eV": -3.1}, "In 5p": {"electrons_per_atom": 2.6, "centre_eV": -3.88, "lower_mark_eV": -7.1, "upper_mark_eV": -1.7}, "As 4s": {"electrons_per_atom": 1.6, "centre_eV": -12.86, "lower_mark_eV": -13.6, "upper_mark_eV": -8.2}, "As 4p": {"electrons_per_atom": 3.9, "centre_eV": -5.32, "lower_mark_eV": -6.9, "upper_mark_eV": -2.2}}, "states_at_the_fermi_level_per_eV_per_atom": 0.53, "mean_states_per_eV_per_atom_in_ranges_from_the_fermi_level": {"−1.5 to 0 eV": 1.52, "−0.3 to 0 eV": 0.48, "0 to 0.3 eV": 0.57, "0 to 1.5 eV": 0.47}, "shares_at_the_fermi_level_percent": {"Ni 3d": 75, "As 4p": 14, "In 5p": 3, "In 5s": 1, "As 4s": 1, "the rest": 6}, "states_at_the_fermi_level_per_eV_per_atom_of_its_element": {"Ni 3d": 0.56, "In 5s": 0.062, "In 5p": 0.14, "As 4s": 0.027, "As 4p": 0.36}}, "structure": {"cell": {"a": 3.738, "c": 18.533}, "sites": [["Ni", "2a", 0, 0, 0], ["Ni", "4d", 0, 0.5, 0.25], ["Ni", "8g", 0, 0.5, 0.0999], ["In", "2b", 0, 0, 0.5], ["As", "4e", 0, 0, 0.1726]], "relaxed_in": "r²SCAN", "starting_structure": "a calculated one from the Alexandria database"}, "ground_state": {"method": "r²SCAN", "program": "our DFT code", "energy_above_hull_meV_per_atom": 23, "magnetic_order": "none"}, "notes_on_the_results": {"notes": ["Within 1.5 eV of the Fermi level the density of states, per eV and atom and averaged over about 0.1 eV, is highest (2.96) at the lower end of that range. Within 1.5 eV of the Fermi level it is lowest (0.36) at the upper end of that range."]}, "run_times": {"this_property": ["Our DFT code, r²SCAN single point with density of states (10 atoms, 10×10×10 k-mesh, 18×18×18 k-mesh for the density of states): 37 s on 16 vCPUs (AMD EPYC)."]}}